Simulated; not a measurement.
{"material": "amorphous Si₂₂Ge₂₀Te₅₈", "family": "selector and phase-change alloys", "design": {"base": "Te", "second": "Si", "second_percent": 22, "third": "Ge", "third_percent": 20, "fourth": null, "fourth_percent": 0}, "nominal_atomic_percent": {"Ge": 20.0, "Si": 22.0, "Te": 58.0}, "method": "One cell of this glass, which learned potentials quenched from the melt and DFT then relaxed. One cell's values scatter about the glass's. The melts were cooled under a load, which was chosen to bring six trial glasses near their measured densities. So fast a quench leaves more disorder than a real glass has, and the composition may really crystallise or unmix. VASP then calculated the cells in r²SCAN+rVV10 at one k-point, without spin. A learned potential proposes how the ions follow a strain or a field, and directions in which it slides are pinned. That can leave one cell's modulus a fifth too high. The moduli are Voigt's averages, an upper bound. Neighbours are counted within 0.4 Å of the sum of their covalent radii but not across four-membered rings, and their means are over the atoms. The mean bond length averages each kind of bond's median. The formation energy is from the elements' crystals and molecules, with no correction. The electrons' responses are plain r²SCAN's. The spectrum is of independent electrons on a finer mesh, with the empty bands raised by HSE06's shift. Tauc's line is fitted where α is 100,000 to 400,000 per cm. The index is at 1550 nm, from that spectrum alone. The index leaves out the defects' absorption, below the Tauc gap or under 0.25 eV in r²SCAN. A nearly gapless cell's index can be a fifth from the others'.", "check_against_measurements": {"summary": "Against measurements on chalcogenide films and glasses, this method's mean error, and its root-mean-square error in a change, were: density 3% low and 4% (32 cases, and 1 with no value); Young's modulus 14% low and 20% (32 cases); index 7% high and 11% (18 cases); dielectric constant κ 4% high and 24% (8 cases, and 2 with no value); Tauc gap 22% low and 29% (27 cases). Over amorphous materials of all sorts, they were 1% high and 2% for 50 bond lengths, and 1% high and 13% for 53 coordination numbers. Between like materials the Tauc gap did no better than predicting no change. There were too few cases to judge dielectric constant κ. No formation energy or thermal conductivity was compared.", "properties": {"density": {"bar": "met", "least_change_taken_as_resolved": "10%"}, "Young's modulus": {"bar": "missed, with an error in a change of 20%, against a bar of 13% and 44% for predicting no change", "least_change_taken_as_resolved": "22%"}, "refractive index": {"bar": "missed, with an error in a change of 11%, against a bar of 3.5% and 22% for predicting no change", "least_change_taken_as_resolved": "13%"}, "mean bond length": {"bar": "missed, with an error in a change of 2.7% among films, against a bar of 2% and 22% for predicting no change", "least_change_taken_as_resolved": "4%"}, "mean coordination number": {"bar": "missed, with an error in a change of 13% (15% among films), against a bar of 10% and 69% for predicting no change", "least_change_taken_as_resolved": "17%"}}, "failed": {"Tauc gap, between like materials": "an error in a change of 29%, against a bar of 9% and 24% for predicting no change"}}, "atoms_in_the_cell": {"Ge": 20, "Si": 22, "Te": 58}, "density_g_per_cm3": 4.717, "youngs_modulus_gpa": 21.031, "mean_coordination": 2.78, "mean_bond_length_angstrom": 2.578, "formation_energy_ev_per_atom": 0.038, "static_dielectric_constant": 16.26, "refractive_index": 3.584, "tauc_gap_ev": 0.904, "bulk_modulus_gpa": 17.076, "shear_modulus_gpa": 8.122, "electronic_dielectric_constant": 10.723, "hse06_gap_between_levels_at_gamma_ev": 0.774, "failures": [], "structure_from_the_learned_potential": {"cubic_cell_side_angstrom": 14.955, "positions_angstrom": {"Ge": [[12.323, 12.726, 4.573], [3.562, 10.263, 1.642], [14.332, 6.435, 1.462], [8.36, 10.051, 2.973], [12.693, 4.678, 1.699], [3.781, 13.32, 9.603], [0.845, 10.867, 4.329], [5.458, 0.205, 10.195], [8.749, 8.981, 12.177], [6.879, 2.131, 14.392], [0.094, 12.61, 1.139], [8.694, 12.781, 0.525], [3.381, 9.173, 14.253], [2.152, 5.205, 10.881], [5.434, 14.567, 6.188], [7.801, 0.37, 11.504], [3.251, 13.483, 3.336], [10.982, 13.477, 1.185], [4.043, 1.816, 11.409], [2.743, 2.072, 7.963]], "Si": [[8.981, 13.709, 4.406], [7.806, 6.496, 6.788], [11.083, 4.422, 9.182], [1.155, 6.062, 14.797], [9.905, 4.164, 14.461], [2.665, 10.294, 5.773], [0.102, 4.512, 4.538], [11.714, 1.182, 9.133], [6.346, 10.282, 9.92], [11.102, 14.41, 10.644], [9.944, 6.045, 5.847], [12.815, 12.797, 10.877], [5.183, 8.895, 12.62], [10.606, 5.532, 2.709], [14.568, 11.57, 7.764], [3.708, 3.158, 14.281], [0.003, 7.392, 13.208], [5.624, 7.776, 4.71], [9.677, 5.58, 10.619], [2.134, 4.144, 6.943], [12.326, 14.121, 14.276], [14.743, 13.945, 8.047]], "Te": [[12.767, 10.774, 9.358], [8.862, 10.201, 0.26], [0.885, 9.739, 2.037], [1.904, 10.56, 8.193], [12.674, 11.833, 13.2], [14.589, 4.084, 6.98], [7.941, 0.559, 5.736], [6.138, 5.349, 5.266], [11.733, 6.328, 7.6], [2.632, 4.174, 4.479], [6.447, 11.171, 12.377], [0.025, 14.076, 10.565], [8.915, 13.397, 10.001], [10.844, 0.088, 3.268], [4.436, 8.672, 10.216], [10.026, 11.833, 5.668], [3.112, 7.896, 5.159], [3.502, 6.737, 0.319], [4.339, 0.728, 3.959], [5.236, 3.316, 1.272], [13.89, 2.836, 3.06], [14.515, 6.921, 4.015], [12.391, 3.9, 14.214], [6.918, 7.173, 13.033], [6.306, 8.392, 2.376], [6.944, 14.252, 14.074], [3.451, 0.724, 13.667], [4.873, 4.155, 12.241], [8.777, 3.827, 12.234], [9.903, 3.893, 4.505], [13.088, 8.097, 14.824], [7.504, 5.707, 9.214], [5.388, 1.827, 8.042], [14.35, 0.221, 0.215], [0.6, 13.456, 3.805], [3.891, 12.306, 12.066], [3.243, 5.784, 8.444], [12.732, 0.143, 7.046], [1.885, 14.781, 6.869], [9.186, 6.239, 0.761], [13.635, 10.342, 5.707], [5.773, 12.077, 8.305], [4.519, 11.672, 4.811], [3.272, 12.865, 0.843], [8.613, 9.413, 9.514], [1.352, 9.441, 12.619], [9.722, 2.5, 8.255], [9.122, 2.25, 0.918], [12.976, 3.121, 10.253], [12.355, 11.464, 2.09], [7.098, 8.916, 6.44], [7.256, 12.79, 2.735], [10.908, 0.671, 12.844], [1.217, 3.593, 14.318], [1.668, 2.471, 10.346], [14.419, 6.281, 11.018], [10.561, 7.723, 4.032], [10.875, 7.395, 11.816]]}}, "structure_relaxed_by_dft": {"cubic_cell_side_angstrom": 14.939, "positions_angstrom": {"Ge": [[12.252, 12.642, 4.662], [3.606, 10.439, 1.652], [14.304, 6.505, 1.399], [8.312, 9.993, 3.045], [12.66, 4.742, 1.55], [4.38, 13.57, 9.577], [0.733, 10.804, 4.335], [5.742, 0.647, 10.102], [8.625, 8.964, 12.048], [6.93, 2.097, 14.419], [0.096, 12.607, 1.186], [8.66, 12.735, 0.677], [3.369, 9.343, 14.245], [1.986, 5.095, 10.835], [5.481, 14.687, 6.203], [8.03, 0.382, 11.757], [3.124, 13.505, 3.438], [10.947, 13.46, 1.29], [4.034, 1.925, 11.33], [2.622, 1.913, 7.881]], "Si": [[8.975, 13.745, 4.56], [7.819, 6.407, 6.772], [11.15, 4.493, 9.223], [1.152, 6.18, 14.73], [9.848, 4.15, 14.424], [2.599, 10.188, 5.724], [14.893, 4.411, 4.372], [11.912, 1.202, 9.085], [6.365, 10.178, 9.81], [11.157, 14.394, 10.505], [10.001, 6.099, 5.899], [12.703, 12.665, 10.91], [5.178, 8.971, 12.638], [10.622, 5.542, 2.672], [14.555, 11.361, 7.856], [3.775, 3.295, 14.233], [14.93, 7.524, 13.151], [5.566, 7.675, 4.686], [9.659, 5.56, 10.646], [1.912, 3.987, 6.818], [12.169, 14.035, 14.246], [14.825, 13.683, 8.274]], "Te": [[12.785, 10.562, 9.484], [8.72, 10.166, 0.299], [0.963, 9.719, 2.029], [1.932, 10.365, 8.188], [12.2, 11.717, 13.181], [14.357, 4.03, 6.801], [7.922, 0.747, 5.704], [6.195, 5.244, 5.196], [11.698, 6.515, 7.719], [2.47, 4.05, 4.369], [6.61, 11.137, 12.221], [0.007, 13.837, 10.801], [8.88, 13.588, 9.857], [10.889, 0.065, 3.4], [4.456, 8.564, 10.225], [9.971, 11.915, 5.935], [3.05, 7.797, 5.102], [3.496, 6.854, 0.247], [4.37, 0.725, 3.959], [5.334, 3.475, 1.23], [13.807, 2.771, 2.808], [14.371, 6.835, 3.986], [12.306, 4.111, 14.021], [6.882, 7.204, 13.101], [6.229, 8.404, 2.389], [6.96, 14.16, 14.162], [3.596, 0.833, 13.623], [4.815, 4.285, 12.112], [8.655, 3.829, 12.217], [10.21, 3.933, 4.596], [13.043, 8.176, 14.764], [7.538, 5.552, 9.16], [5.293, 2.058, 7.875], [14.38, 0.072, 14.753], [0.489, 13.439, 3.958], [3.927, 12.446, 11.853], [3.023, 5.615, 8.333], [13.115, 0.151, 7.075], [2.301, 14.181, 7.463], [9.01, 6.128, 0.835], [13.542, 10.24, 5.781], [5.917, 12.015, 8.166], [4.437, 11.601, 4.779], [3.072, 13.024, 0.889], [8.668, 9.35, 9.391], [1.325, 9.607, 12.608], [9.919, 2.524, 8.203], [9.259, 2.125, 0.85], [13.05, 3.172, 10.276], [12.243, 11.378, 2.168], [6.984, 8.795, 6.461], [7.263, 12.827, 2.892], [10.872, 0.706, 12.724], [1.284, 3.685, 14.345], [1.61, 2.338, 10.283], [14.361, 6.443, 10.941], [10.488, 7.735, 4.0], [10.801, 7.404, 11.923]]}}, "run_times": ["melt and quench on a learned NEP in LAMMPS, and an anneal on PET-MAD-S 1.6, 6 runs (100 atoms): 959 to 1,155 s each on 4 vCPUs (AMD EPYC).", "r²SCAN+rVV10 relaxation in VASP, 6 runs (100 atoms): 499 to 1,555 s each on 16 vCPUs (AMD EPYC, Intel Xeon).", "r²SCAN response to a field in VASP, 4 runs (100 atoms): 1,399 to 2,184 s each on 16 vCPUs (Intel Xeon).", "r²SCAN+rVV10 force constants in VASP, 4 runs (100 atoms): 465 to 841 s each on 16 vCPUs (AMD EPYC, Intel Xeon).", "r²SCAN+rVV10 elastic constants in VASP, 6 runs (100 atoms): 906 to 1,531 s each on 16 vCPUs (AMD EPYC, Intel Xeon).", "HSE06 levels in VASP, 4 runs (100 atoms): 129 to 204 s each on 16 vCPUs (AMD EPYC, Intel Xeon).", "r²SCAN optical spectrum in VASP, 4 runs (100 atoms): 478 to 591 s each on 16 vCPUs (AMD EPYC, Intel Xeon)."]}